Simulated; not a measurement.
{"formula": "Zr2Ir3In2", "space_group": "R-3m", "property": "orbital make-up of the electronic states", "method": {"name": "r²SCAN, with Löwdin's projections of the states", "program": "our DFT code", "known_error": "In our tests on 61 crystals, our DFT code and VASP agreed within 0.05 eV on a centre and 1 point on a share nine times in ten, but another choice of orbitals often changes a share by 10 to 60% of itself, and typically moves a centre by 0.1 eV, or by 0.3 for an early metal's d and 0.7 for a metal's p."}, "notes": ["Our DFT code projects the states on free atoms' orbitals, made orthogonal by Löwdin's method, and our own script averages over energy, so counts and shares are approximate.", "A shell's centre is the mean energy of the middle 80% of its filled states, over all its element's atoms, and its marks are the means around their 10% and 90% points. Its count includes its share of the bonds, so a formally empty shell has one too.", "Energies are from the Fermi level, and states are counted down to −12 eV, or −17 for Zr 4d, In 5s and In 5p. A shell may have gaps between its marks, so its centre is a mean and needn't be a level. Weight in a distant band can pull a mark far out, and the centre too.", "Densities of states are of both spins, and are converged to about 5%, except beside narrow peaks and in dips. Those at the Fermi level are averaged over about 0.1 eV, so beside a steep edge they take in its tail.", "The rest of the states lies in shells that aren't named, such as most elements' outer s, or in no orbital, as between the atoms. Most metals' empty p shells aren't projected on, so their neighbours' counts and shares take in part of that weight.", "These states are calculated without spin–orbit coupling, which would split In 5p and Ir 5d."], "structure": {"cell": {"a": 4.611, "c": 21.779}, "sites": [["Zr", "6c", 0, 0, 0.3823], ["Ir", "3a", 0, 0, 0], ["Ir", "6c", 0, 0, 0.2571], ["In", "6c", 0, 0, 0.1299]], "relaxed_in": "r²SCAN", "starting_structure": "a calculated one from the Alexandria database"}, "values": {"filled_shells": {"Zr 4d": {"electrons_per_atom": 2.9, "centre_eV": -3.26, "lower_mark_eV": -5.5, "upper_mark_eV": -0.9}, "Ir 5d": {"electrons_per_atom": 8.0, "centre_eV": -3.11, "lower_mark_eV": -4.8, "upper_mark_eV": -1.5}, "In 5s": {"electrons_per_atom": 1.1, "centre_eV": -6.55, "lower_mark_eV": -8.8, "upper_mark_eV": -2.4}, "In 5p": {"electrons_per_atom": 2.2, "centre_eV": -3.62, "lower_mark_eV": -7.1, "upper_mark_eV": -0.8}}, "states_at_the_fermi_level_per_eV_per_atom": 0.27, "mean_states_per_eV_per_atom_in_ranges_from_the_fermi_level": {"−1.5 to 0 eV": 0.46, "−0.3 to 0 eV": 0.27, "0 to 0.3 eV": 0.3, "0 to 1.5 eV": 0.48}, "shares_at_the_fermi_level_percent": {"Ir 5d": 33, "Zr 4d": 26, "In 5p": 18, "In 5s": 4, "the rest": 20}, "states_at_the_fermi_level_per_eV_per_atom_of_its_element": {"Zr 4d": 0.24, "Ir 5d": 0.21, "In 5s": 0.037, "In 5p": 0.17}}, "ground_state": {"method": "r²SCAN", "program": "our DFT code", "energy_above_hull_meV_per_atom": 0, "magnetic_order": "none"}, "notes_on_the_results": {"notes": ["Within 1.5 eV of the Fermi level the density of states, per eV and atom and averaged over about 0.1 eV, is highest (0.88) at the lower end of that range. Within 1.5 eV of the Fermi level it is lowest (0.25) at +0.45 eV."]}, "run_times": {"this_property": ["Our DFT code, r²SCAN single point with density of states (7 atoms, 9×9×9 k-mesh, 17×17×17 k-mesh for the density of states): 26 s on 16 vCPUs (AMD EPYC)."]}}